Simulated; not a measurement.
{"formula": "Ag4GeO4", "space_group": "P-1", "property": "effective masses", "method": {"name": "r²SCAN without spin–orbit coupling or phonons, as the bare bands' conductivity masses, averaged over each edge's carriers at 300 K", "program": "The DFT code and BoltzTraP2 26.3.1"}, "notes": ["A carrier's mass is the harmonic mean over directions.", "The distance to the next band is the least at one k-point, among the states within 0.1 eV of the edge.", "Values are capped at 50 mₑ. A heavier mass is only rough, and the interpolation's noise can make it far too light.", "Coordinates of k are in the reciprocal axes of the conventional cell.", "The remaining notes are on the crystal's structure and ground state.", "A real form can lie above another if it is made at high pressure or temperature. DFT can also misrank two forms, as r²SCAN puts rutile above anatase, and hcp Co above bcc.", "r²SCAN puts Cu's and Ag's filled d levels too high, so such a compound's gap is typically 0.8 to 1.5 eV too narrow, and can close."], "caution": "Some of these results are doubtful; see the notes after them.", "structure": {"cell": {"a": 6.475, "b": 8.466, "c": 10.089, "alpha": 107.22, "beta": 93.4, "gamma": 95.39}, "sites": [["Ag", "2i", 0.0191, 0.0161, 0.2485], ["Ag", "2i", 0.0509, 0.4227, 0.8603], ["Ag", "2i", 0.0892, 0.3634, 0.3703], ["Ag", "2i", 0.2273, 0.8226, 0.9143], ["Ag", "2i", 0.3229, 0.1823, 0.5268], ["Ag", "2i", 0.4128, 0.6016, 0.6686], ["Ag", "2i", 0.4436, 0.6525, 0.1618], ["Ag", "2i", 0.48, 0.9649, 0.7439], ["Ge", "2i", 0.199, 0.7699, 0.4412], ["Ge", "2i", 0.2771, 0.2483, 0.0603], ["O", "2i", 0.0478, 0.347, 0.5786], ["O", "2i", 0.0824, 0.355, 0.1543], ["O", "2i", 0.2214, 0.9519, 0.5868], ["O", "2i", 0.2222, 0.2203, 0.8826], ["O", "2i", 0.2422, 0.8248, 0.2898], ["O", "2i", 0.2802, 0.0578, 0.0984], ["O", "2i", 0.3866, 0.6385, 0.4661], ["O", "2i", 0.4801, 0.6243, 0.8881]], "relaxed_in": "r²SCAN", "starting_structure": "a measured one from the Crystallography Open Database"}, "values": {"electron_mass_mₑ": 0.45, "electron_masses_by_direction_mₑ": {"at 5° from c": 0.4, "at 13° from [1−10]": 0.43, "at 24° from [110]": 0.56}, "electron_density_of_states_mass_mₑ": 0.44, "effective_density_of_conduction_states_at_300_K_per_cm3": 7.3e+18, "conduction_bottom_at": "Γ", "distance_to_the_next_conduction_band_eV": 1.64, "hole_mass_mₑ": 3.4, "hole_masses_by_direction_mₑ": {"at 6° from c": 1.6, "at 11° from the normal to the ac plane": 4.0, "at 3° from the normal to the bc plane": "over 50"}, "hole_density_of_states_mass_mₑ": 5.7, "effective_density_of_valence_states_at_300_K_per_cm3": 3.4e+20, "valence_top_at": "near k = (0.31, 0.44, −0.04)", "distance_to_the_next_valence_band_eV": 0.05}, "ground_state": {"method": "r²SCAN", "program": "dft", "energy_above_hull_meV_per_atom": 17, "magnetic_order": "none"}, "notes_on_the_results": {"notes": ["Holes, whose edge lies at a point near k = (0.31, 0.44, −0.04): 1.60 mₑ at 6° from c, 4.05 at 11° from the normal to the ac plane and 56 at 3° from the normal to the bc plane, with a harmonic mean of 3.37. Their density-of-states mass, with all bands and valleys, is 5.71 mₑ. At the edge's own wavevector, the next band lies 0.28 eV lower. Among the states within 0.1 eV of the edge, that vertical distance falls to about 0.05 eV.", "The gap of these bands, 0.16 eV, is well under HSE06's with spin–orbit coupling, 0.97, so their edges may be other states than the real ones, or have other shapes.", "The remaining notes are on the crystal's structure and ground state.", "The crystal lies 17 meV per atom above another structure of this formula, one built by analogy in space group P4_2/n."], "on_the_method": {"known_error": "We have no test on bands as narrow as its holes', whose masses depend strongly on the functional, and whose real carriers often hop as small polarons."}}, "run_times": {"this_property": ["r²SCAN single point with band energies, 6 runs (36 atoms, 48 k-points): from 21 s (bands at 1 k-point) to 98 s (bands at 320 k-points) on 16 vCPUs (AMD EPYC), summing to 7.2 min.", "BoltzTraP2, band interpolation and Boltzmann transport (36 atoms, 7 bands, 581 irreducible k-points): 5 s on 4 vCPUs (AMD EPYC).", "Together these used 1.9 vCPU-hours."]}}